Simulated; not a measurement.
{"material": "amorphous Ge₂₁As₂₀S₅₉", "nominal_atomic_percent": {"As": 20.0, "Ge": 21.0, "S": 59.0}, "how_its_cells_were_made": "A learned potential (a NEP) cooled 6 melts of about 100 atoms (starting temperature 1200 K) at 0.7 K/ps, under 0.3 GPa, and another, PET-MAD, annealed them. VASP, in r²SCAN+rVV10 without spin, then relaxed each glass's atoms and volume at 0 K. The melts were cooled under a load, which was chosen to bring six trial glasses near their measured densities. So fast a quench leaves more disorder than a real glass has, and the composition may really crystallise or unmix.", "cell": "Number 5 of 6. One cell's values scatter about the glass's.", "atoms_in_the_cell": {"As": 20, "Ge": 21, "S": 59}, "structure": {"method": "A learned potential's quench, last relaxed in r²SCAN+rVV10 by our DFT code.", "cubic_cell_side_angstrom": 14.004, "positions_angstrom": {"As": [[2.67, 12.51, 2.08], [6.58, 8.6, 13.5], [10.73, 10.43, 7.53], [1.96, 8.1, 0.97], [5.69, 11.18, 4.27], [1.72, 1.52, 5.07], [7.99, 10.37, 12.44], [3.9, 12.88, 4.27], [4.16, 2.05, 2.78], [13.14, 13.43, 12.01], [10.27, 11.6, 9.71], [0.21, 9.83, 8.04], [5.5, 2.85, 4.72], [2.97, 8.69, 3.16], [11.92, 13.13, 1.38], [5.34, 7.57, 5.2], [1.49, 10.63, 3.33], [4.29, 8.27, 10.01], [7.29, 2.91, 10.77], [12.67, 11.7, 10.29]], "Ge": [[11.12, 4.66, 10.74], [11.58, 4.11, 0.27], [3.51, 6.65, 12.44], [9.04, 12.06, 3.35], [10.64, 3.55, 4.97], [11.53, 9.81, 2.81], [5.17, 2.37, 13.55], [8.89, 12.83, 6.81], [9.35, 2.12, 11.96], [1.43, 12.72, 9.41], [2.13, 2.05, 8.58], [4.86, 9.97, 2.29], [8.08, 1.93, 6.34], [7.09, 13.77, 12.21], [9.15, 7.51, 11.53], [12.75, 2.6, 3.16], [7.5, 5.19, 5.83], [11.97, 7.62, 9.45], [12.56, 7.17, 1.91], [2.63, 3.27, 11.19], [2.86, 7.78, 6.9]], "S": [[10.31, 13.46, 8.43], [5.26, 6.48, 11.09], [3.81, 3.37, 9.3], [4.46, 9.27, 6.5], [12.42, 5.13, 12.5], [9.03, 5.51, 10.54], [4.13, 11.47, 0.79], [10.63, 8.17, 7.77], [10.54, 2.27, 3.14], [2.92, 8.7, 11.8], [6.44, 0.65, 0.17], [12.77, 4.21, 4.73], [6.89, 7.07, 6.8], [12.29, 5.43, 9.05], [9.7, 12.62, 1.28], [9.49, 9.9, 3.7], [11.25, 8.28, 11.46], [2.38, 3.19, 3.68], [3.77, 6.79, 0.66], [0.04, 8.33, 9.71], [13.83, 0.83, 4.01], [1.37, 12.87, 11.66], [6.16, 4.91, 4.03], [0.99, 2.81, 6.81], [10.96, 5.62, 1.79], [6.23, 0.95, 10.55], [6.91, 12.58, 2.97], [2.94, 13.97, 8.35], [0.86, 8.53, 6.3], [7.11, 3.66, 7.39], [8.47, 10.69, 7.09], [9.63, 3.03, 13.99], [3.59, 6.16, 5.57], [10.99, 2.47, 10.49], [2.18, 10.68, 8.78], [2.16, 11.75, 5.19], [9.59, 5.5, 5.13], [7.88, 9.04, 10.54], [2.91, 6.88, 8.89], [12.39, 8.1, 3.95], [7.1, 0.09, 7.15], [6.27, 3.96, 12.5], [12.7, 11.89, 13.62], [6.3, 11.74, 11.8], [3.28, 1.66, 12.62], [13.36, 2.95, 1.04], [11.9, 8.99, 0.76], [0.77, 2.35, 10.32], [10.27, 2.23, 6.74], [9.33, 13.88, 12.13], [7.52, 1.95, 4.2], [12.54, 11.79, 3.09], [6.8, 9.05, 1.69], [13.41, 13.1, 8.63], [8.47, 7.3, 13.64], [1.88, 5.16, 12.07], [4.81, 3.62, 1.35], [9.99, 13.33, 4.93], [0.57, 6.33, 1.53]]}}, "density": {"method": "The volume that VASP's r²SCAN+rVV10 gave after the learned potential's quench.", "known_error": "It was about 4% under the measured density in 32 chalcogenide glasses and films.", "g_per_cm3": 2.97}, "thermal_conductivity": {"method": "Calculated by the harmonic theory of Allen and Feldman, in r²SCAN+rVV10 without spin, by our plane-wave PAW DFT code. That relaxed the cell's atoms again at its volume, to 0.003 eV/Å, and found its force constants by perturbation theory, at 300 eV and Γ. They were interpolated to 4×4×4 wavevectors, with the long-ranged forces of the Born charges. A mode's diffusivity sums its couplings to the others by the heat flux, and we gave that sum's delta function a Gaussian's standard deviation of 0.59 meV, which is four spacings of the lower half of the modes. The modes have Bose–Einstein statistics, and the structure is frozen at every temperature. Anharmonicity, the long free paths of sound waves, any electrons' heat and a film's interfaces are left out.", "known_error": "It usually reads low, and it failed its check on changes. For about 35 chalcogenide glasses and films at room temperature, it gave a median of about 0.75 of the measured value, and 0.6 to 1.15 for eight in ten. Most bulk selenides read about 0.7, as did Ge₂Sb₂Te₅, the best-measured film, while one laboratory's films and two Te-rich glasses mostly read high. It followed the changes among bulk Ge–Ga–Se glasses, but among like tellurides it did worse than assuming none. Other temperatures are unchecked, and many such glasses soften or crystallise below 600 K.", "at_300_k_w_per_m_k": 0.217, "along_x_y_and_z_at_300_k_w_per_m_k": [0.224, 0.21, 0.218], "by_temperature_w_per_m_k": {"100 K": 0.173, "150 K": 0.194, "200 K": 0.206, "250 K": 0.213, "300 K": 0.217, "400 K": 0.222, "500 K": 0.224, "600 K": 0.226}}, "dielectric_response": {"method": "Perturbation theory in r²SCAN+rVV10 by our DFT code, on one shifted k-point, with the ions' part from the harmonic modes at Γ. One soft mode can dominate that part in a cell.", "known_error": "These weren't checked against measurements, and defect levels in a quenched cell's gap can inflate them. In 99 chalcogenide cells the electronic constant was a median 6% above that of a method in VASP, and the static one 9%.", "electronic_dielectric_constant": 5.07, "static_dielectric_constant": 6.92, "mean_born_charges_e": {"As": 1.11, "Ge": 2.57, "S": -1.29}}, "run_times": ["r²SCAN+rVV10 relaxation, perturbation theory with a field and Allen–Feldman sums in our DFT code (100 atoms): 723 s on 16 vCPUs (AMD EPYC)."]}